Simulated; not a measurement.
{"material": "amorphous P₀.₆Ti₀.₄O₂.₃ on GaN", "family": "amorphous insulators on GaN and silicon carbide", "design": {"channel": "GaN", "host": "P", "guest": "Ti", "share": 0.4, "nitrogen": 0}, "what": "one periodic stack of amorphous P₀.₆Ti₀.₄O₂.₃ and GaN(0001), with two interfaces", "formula": "Ga120Ti13H18N120O85P20", "method": "Quenched from the melt with the learned potential PET-MAD, and partly relaxed in r²SCAN with the channel's inner planes held. The barriers use this stack's line-up, HSE06 edges for the channel, and dielectric-dependent PBE0 edges for the vibrating glass. The channel is two mirrored halves, whose backs are capped with hydrogen and face each other across a gap.", "check_against_measurements": {"summary": "Barriers for holes were compared with 18 photoemission values from three groups, mostly of simple oxides on GaN. A change of insulator within one group's values was 0.63 eV off, against 1.03 eV for predicting no change, but among the metal oxides alone it was hardly better than predicting no change. Barriers for electrons failed the same check (1.6 eV off, no better than no change), and oxynitrides, the interface's own dipole and the other properties are unchecked.", "properties": {"barrier for holes": {"bar": "missed, with an error in a change of 0.63 eV, where 0.5 was allowed and predicting no change gives 1.03", "least_change_taken_as_resolved": "0.65 eV"}}, "failed": {"barrier for electrons": "an error in a change of 1.63 eV, against a bar of 0.50 and 1.60 for predicting no change"}}, "known_limit": "Against 12 measured cases on GaN and SiC, ten of this method's conduction edges were within about 0.8 eV, as often high as low. MgO's was about 3 eV too low, and that of an oxide of Al and Ti 1.5 eV too high. So a change in the barrier for electrons between insulators was no better than predicting none.", "caveats": ["By our own rule, a cell is partly crystallised if its cations' strongest Bragg peak is over half a perfect crystal's. Glassy ones have 0.15 to 0.4 of it, and some lie between.", "The hybrid's gaps of these glasses can miss those of real films by about 2 eV either way. Silica's is 9.9 eV against a measured 8.9 (Afanas'ev and Stesmans, 2000), and MgO's barriers on GaN are 2.3 eV for holes and 0.1 for electrons, against a measured 1.2 and 2.8 (Supardan and colleagues, 2019)."], "quench_ps": 13.8, "partly_crystallised": false, "strongest_bragg_peak_of_the_cations": 0.336, "barriers_ev": {"electrons": 1.255, "holes": 1.899}, "r2scan_gap_at_one_k_point_ev": 2.337, "largest_force_left_ev_angstrom": 0.077, "structure_from_learned_potential": {"lattice_angstrom": [[9.567, 5.524, 0.0], [-9.567, 5.524, 0.0], [0.0, 0.0, 49.195]], "sites_fractional": [["Ga", 0.0009, 0.5016, 0.5679], ["Ga", 0.1675, 0.8331, 0.5718], ["Ga", 0.9974, 0.0037, 0.5699], ["Ga", 0.1685, 0.3367, 0.5737], ["Ga", 0.3282, 0.6671, 0.573], ["Ga", 0.3351, 0.1683, 0.5694], ["Ga", 0.4991, 0.5008, 0.5678], ["Ga", 0.6697, 0.8346, 0.5695], ["Ga", 0.5145, 0.0098, 0.5736], ["Ga", 0.6668, 0.338, 0.5678], ["Ga", 0.8354, 0.6675, 0.57], ["Ga", 0.8394, 0.1742, 0.5663], ["N", 0.1684, 0.6706, 0.5562], ["N", 0.3405, 0.0013, 0.5598], ["N", 0.1672, 0.1687, 0.5585], ["N", 0.3322, 0.5032, 0.5582], ["N", 0.5006, 0.8361, 0.5601], ["N", 0.4984, 0.3336, 0.555], ["N", 0.6681, 0.6677, 0.5569], ["N", 0.832, 0.0023, 0.5558], ["N", 0.6685, 0.1714, 0.5564], ["N", 0.833, 0.5021, 0.5561], ["N", 0.0018, 0.8381, 0.5581], ["N", 0.0086, 0.3385, 0.5561], ["Ga", 0.1677, 0.6677, 0.5175], ["Ga", 0.3346, 0.9996, 0.5187], ["Ga", 0.1668, 0.1678, 0.5182], ["Ga", 0.3318, 0.5003, 0.5183], ["Ga", 0.4991, 0.8334, 0.5188], ["Ga", 0.4995, 0.3331, 0.5165], ["Ga", 0.6671, 0.6667, 0.5173], ["Ga", 0.8332, 0.9998, 0.5168], ["Ga", 0.6656, 0.1665, 0.5171], ["Ga", 0.8334, 0.5004, 0.5169], ["Ga", 0.0009, 0.834, 0.518], ["Ga", 0.0026, 0.3348, 0.5171], ["N", 0.0, 0.5, 0.5045], ["N", 0.1667, 0.8333, 0.5045], ["N", 0.0, 0.0, 0.5045], ["N", 0.1667, 0.3333, 0.5045], ["N", 0.3333, 0.6667, 0.5045], ["N", 0.3333, 0.1667, 0.5045], ["N", 0.5, 0.5, 0.5045], ["N", 0.6667, 0.8333, 0.5045], ["N", 0.5, 0.0, 0.5045], ["N", 0.6667, 0.3333, 0.5045], ["N", 0.8333, 0.6667, 0.5045], ["N", 0.8333, 0.1667, 0.5045], ["Ga", 0.0, 0.5, 0.4647], ["Ga", 0.1667, 0.8333, 0.4647], ["Ga", 0.0, 0.0, 0.4647], ["Ga", 0.1667, 0.3333, 0.4647], ["Ga", 0.3333, 0.6667, 0.4647], ["Ga", 0.3333, 0.1667, 0.4647], ["Ga", 0.5, 0.5, 0.4647], ["Ga", 0.6667, 0.8333, 0.4647], ["Ga", 0.5, 0.0, 0.4647], ["Ga", 0.6667, 0.3333, 0.4647], ["Ga", 0.8333, 0.6667, 0.4647], ["Ga", 0.8333, 0.1667, 0.4647], ["N", 0.1667, 0.6667, 0.4517], ["N", 0.3333, 1.0, 0.4517], ["N", 0.1667, 0.1667, 0.4517], ["N", 0.3333, 0.5, 0.4517], ["N", 0.5, 0.8333, 0.4517], ["N", 0.5, 0.3333, 0.4517], ["N", 0.6667, 0.6667, 0.4517], ["N", 0.8333, 1.0, 0.4517], ["N", 0.6667, 0.1667, 0.4517], ["N", 0.8333, 0.5, 0.4517], ["N", 0.0, 0.8333, 0.4517], ["N", 1.0, 0.3333, 0.4517], ["Ga", 0.1667, 0.6667, 0.412], ["Ga", 0.3333, 1.0, 0.412], ["Ga", 0.1667, 0.1667, 0.412], ["Ga", 0.3333, 0.5, 0.412], ["Ga", 0.5, 0.8333, 0.412], ["Ga", 0.5, 0.3333, 0.412], ["Ga", 0.6667, 0.6667, 0.412], ["Ga", 0.8333, 1.0, 0.412], ["Ga", 0.6667, 0.1667, 0.412], ["Ga", 0.8333, 0.5, 0.412], ["Ga", 0.0, 0.8333, 0.412], ["Ga", 1.0, 0.3333, 0.412], ["N", 0.0, 0.5, 0.3989], ["N", 0.1667, 0.8333, 0.3989], ["N", 0.0, 0.0, 0.3989], ["N", 0.1667, 0.3333, 0.3989], ["N", 0.3333, 0.6667, 0.3989], ["N", 0.3333, 0.1667, 0.3989], ["N", 0.5, 0.5, 0.3989], ["N", 0.6667, 0.8333, 0.3989], ["N", 0.5, 0.0, 0.3989], ["N", 0.6667, 0.3333, 0.3989], ["N", 0.8333, 0.6667, 0.3989], ["N", 0.8333, 0.1667, 0.3989], ["Ga", 0.0, 0.5, 0.3592], ["Ga", 0.1667, 0.8333, 0.3592], ["Ga", 0.0, 0.0, 0.3592], ["Ga", 0.1667, 0.3333, 0.3592], ["Ga", 0.3333, 0.6667, 0.3592], ["Ga", 0.3333, 0.1667, 0.3592], ["Ga", 0.5, 0.5, 0.3592], ["Ga", 0.6667, 0.8333, 0.3592], ["Ga", 0.5, 0.0, 0.3592], ["Ga", 0.6667, 0.3333, 0.3592], ["Ga", 0.8333, 0.6667, 0.3592], ["Ga", 0.8333, 0.1667, 0.3592], ["N", 0.1667, 0.6667, 0.3461], ["N", 0.3333, 1.0, 0.3461], ["N", 0.1667, 0.1667, 0.3461], ["N", 0.3333, 0.5, 0.3461], ["N", 0.5, 0.8333, 0.3461], ["N", 0.5, 0.3333, 0.3461], ["N", 0.6667, 0.6667, 0.3461], ["N", 0.8333, 1.0, 0.3461], ["N", 0.6667, 0.1667, 0.3461], ["N", 0.8333, 0.5, 0.3461], ["N", 0.0, 0.8333, 0.3461], ["N", 1.0, 0.3333, 0.3461], ["H", 0.3333, 1.0, 0.3254], ["H", 0.1667, 0.1667, 0.3254], ["H", 0.3333, 0.5, 0.3254], ["H", 0.5, 0.8333, 0.3254], ["H", 0.6667, 0.6667, 0.3254], ["H", 0.6667, 0.1667, 0.3254], ["H", 0.8333, 0.5, 0.3254], ["H", 0.0, 0.8333, 0.3254], ["H", 1.0, 0.3333, 0.3254], ["Ga", 0.9993, 0.5004, 0.0001], ["Ga", 0.1668, 0.8301, 0.0006], ["Ga", 0.9991, 0.999, 0.0008], ["Ga", 0.1719, 0.3328, 0.9981], ["Ga", 0.3303, 0.6684, 0.0007], ["Ga", 0.3324, 0.1624, 0.0018], ["Ga", 0.4977, 0.4973, 0.0006], ["Ga", 0.6583, 0.8303, 0.0013], ["Ga", 0.5002, 0.0022, 0.9994], ["Ga", 0.6644, 0.3341, 0.001], ["Ga", 0.8306, 0.6733, 0.9998], ["Ga", 0.8292, 0.1617, 0.9988], ["N", 0.1631, 0.6636, 0.0146], ["N", 0.3315, 0.9946, 0.0139], ["N", 0.1651, 0.166, 0.0127], ["N", 0.3317, 0.5005, 0.0124], ["N", 0.4933, 0.834, 0.0142], ["N", 0.497, 0.3333, 0.0142], ["N", 0.661, 0.6641, 0.0134], ["N", 0.8309, 0.996, 0.0132], ["N", 0.6683, 0.1686, 0.0135], ["N", 0.8328, 0.5047, 0.0118], ["N", 0.001, 0.8331, 0.013], ["N", 0.0009, 0.3303, 0.0105], ["Ga", 0.1665, 0.6666, 0.0533], ["Ga", 0.3335, 0.9987, 0.053], ["Ga", 0.1665, 0.1669, 0.0526], ["Ga", 0.333, 0.5001, 0.0524], ["Ga", 0.4987, 0.8337, 0.0531], ["Ga", 0.4999, 0.3336, 0.0532], ["Ga", 0.6658, 0.6662, 0.0529], ["Ga", 0.833, 0.9997, 0.0526], ["Ga", 0.6668, 0.1664, 0.0527], ["Ga", 0.8335, 0.501, 0.0523], ["Ga", 0.0005, 0.8331, 0.0527], ["Ga", 0.0002, 0.3325, 0.0517], ["N", 0.0, 0.5, 0.0658], ["N", 0.1667, 0.8333, 0.0658], ["N", 0.0, 0.0, 0.0658], ["N", 0.1667, 0.3333, 0.0658], ["N", 0.3333, 0.6667, 0.0658], ["N", 0.3333, 0.1667, 0.0658], ["N", 0.5, 0.5, 0.0658], ["N", 0.6667, 0.8333, 0.0658], ["N", 0.5, 0.0, 0.0658], ["N", 0.6667, 0.3333, 0.0658], ["N", 0.8333, 0.6667, 0.0658], ["N", 0.8333, 0.1667, 0.0658], ["Ga", 0.0, 0.5, 0.1056], ["Ga", 0.1667, 0.8333, 0.1056], ["Ga", 0.0, 0.0, 0.1056], ["Ga", 0.1667, 0.3333, 0.1056], ["Ga", 0.3333, 0.6667, 0.1056], ["Ga", 0.3333, 0.1667, 0.1056], ["Ga", 0.5, 0.5, 0.1056], ["Ga", 0.6667, 0.8333, 0.1056], ["Ga", 0.5, 0.0, 0.1056], ["Ga", 0.6667, 0.3333, 0.1056], ["Ga", 0.8333, 0.6667, 0.1056], ["Ga", 0.8333, 0.1667, 0.1056], ["N", 0.1667, 0.6667, 0.1186], ["N", 0.3333, 1.0, 0.1186], ["N", 0.1667, 0.1667, 0.1186], ["N", 0.3333, 0.5, 0.1186], ["N", 0.5, 0.8333, 0.1186], ["N", 0.5, 0.3333, 0.1186], ["N", 0.6667, 0.6667, 0.1186], ["N", 0.8333, 1.0, 0.1186], ["N", 0.6667, 0.1667, 0.1186], ["N", 0.8333, 0.5, 0.1186], ["N", 0.0, 0.8333, 0.1186], ["N", 1.0, 0.3333, 0.1186], ["Ga", 0.1667, 0.6667, 0.1584], ["Ga", 0.3333, 1.0, 0.1584], ["Ga", 0.1667, 0.1667, 0.1584], ["Ga", 0.3333, 0.5, 0.1584], ["Ga", 0.5, 0.8333, 0.1584], ["Ga", 0.5, 0.3333, 0.1584], ["Ga", 0.6667, 0.6667, 0.1584], ["Ga", 0.8333, 1.0, 0.1584], ["Ga", 0.6667, 0.1667, 0.1584], ["Ga", 0.8333, 0.5, 0.1584], ["Ga", 0.0, 0.8333, 0.1584], ["Ga", 1.0, 0.3333, 0.1584], ["N", 0.0, 0.5, 0.1714], ["N", 0.1667, 0.8333, 0.1714], ["N", 0.0, 0.0, 0.1714], ["N", 0.1667, 0.3333, 0.1714], ["N", 0.3333, 0.6667, 0.1714], ["N", 0.3333, 0.1667, 0.1714], ["N", 0.5, 0.5, 0.1714], ["N", 0.6667, 0.8333, 0.1714], ["N", 0.5, 0.0, 0.1714], ["N", 0.6667, 0.3333, 0.1714], ["N", 0.8333, 0.6667, 0.1714], ["N", 0.8333, 0.1667, 0.1714], ["Ga", 0.0, 0.5, 0.2112], ["Ga", 0.1667, 0.8333, 0.2112], ["Ga", 0.0, 0.0, 0.2112], ["Ga", 0.1667, 0.3333, 0.2112], ["Ga", 0.3333, 0.6667, 0.2112], ["Ga", 0.3333, 0.1667, 0.2112], ["Ga", 0.5, 0.5, 0.2112], ["Ga", 0.6667, 0.8333, 0.2112], ["Ga", 0.5, 0.0, 0.2112], ["Ga", 0.6667, 0.3333, 0.2112], ["Ga", 0.8333, 0.6667, 0.2112], ["Ga", 0.8333, 0.1667, 0.2112], ["N", 0.1667, 0.6667, 0.2242], ["N", 0.3333, 1.0, 0.2242], ["N", 0.1667, 0.1667, 0.2242], ["N", 0.3333, 0.5, 0.2242], ["N", 0.5, 0.8333, 0.2242], ["N", 0.5, 0.3333, 0.2242], ["N", 0.6667, 0.6667, 0.2242], ["N", 0.8333, 1.0, 0.2242], ["N", 0.6667, 0.1667, 0.2242], ["N", 0.8333, 0.5, 0.2242], ["N", 0.0, 0.8333, 0.2242], ["N", 1.0, 0.3333, 0.2242], ["H", 0.3333, 1.0, 0.2449], ["H", 0.1667, 0.1667, 0.2449], ["H", 0.3333, 0.5, 0.2449], ["H", 0.5, 0.8333, 0.2449], ["H", 0.6667, 0.6667, 0.2449], ["H", 0.6667, 0.1667, 0.2449], ["H", 0.8333, 0.5, 0.2449], ["H", 0.0, 0.8333, 0.2449], ["H", 1.0, 0.3333, 0.2449], ["O", 0.2236, 0.3237, 0.9606], ["P", 0.1604, 0.6603, 0.9527], ["O", 0.6461, 0.6179, 0.6501], ["O", 0.4645, 0.9577, 0.8183], ["O", 0.7031, 0.9312, 0.7403], ["O", 0.4465, 0.6559, 0.8309], ["O", 0.2874, 0.6532, 0.6093], ["O", 0.092, 0.7962, 0.8875], ["O", 0.5496, 0.3414, 0.7712], ["O", 0.1061, 0.0266, 0.8988], ["O", 0.3136, 0.308, 0.7856], ["O", 0.8926, 0.702, 0.8355], ["Ti", 0.1681, 0.6661, 0.8827], ["P", 0.8823, 0.8638, 0.9469], ["O", 0.3897, 0.8362, 0.7722], ["O", 0.3187, 0.1057, 0.8613], ["O", 0.3536, 0.1403, 0.9663], ["O", 0.9992, 0.9851, 0.9629], ["P", 0.8298, 0.9358, 0.6237], ["P", 0.5303, 0.2052, 0.7562], ["O", 0.3909, 0.0652, 0.9092], ["P", 0.9904, 0.6064, 0.7577], ["O", 0.1597, 0.643, 0.7565], ["Ti", 0.3547, 0.9617, 0.8486], ["O", 0.2908, 0.6579, 0.9635], ["O", 0.6342, 0.3439, 0.6051], ["P", 0.5048, 0.9562, 0.7896], ["Ti", 0.8393, 0.2915, 0.7272], ["P", 0.7407, 0.1407, 0.6242], ["O", 0.0126, 0.2092, 0.6708], ["O", 0.0585, 0.5997, 0.853], ["O", 0.8037, 0.1711, 0.7604], ["P", 0.021, 0.1795, 0.7011], ["O", 0.2115, 0.6774, 0.8069], ["O", 0.3772, 0.175, 0.6908], ["O", 0.8985, 0.0256, 0.7066], ["O", 0.9993, 0.2798, 0.7197], ["O", 0.4839, 0.4863, 0.9622], ["O", 0.489, 0.4636, 0.6047], ["Ti", 0.2949, 0.1578, 0.8931], ["O", 0.5284, 0.0981, 0.777], ["O", 0.7349, 0.1167, 0.7066], ["O", 0.1545, 0.1866, 0.709], ["O", 0.1857, 0.3948, 0.825], ["P", 0.7812, 0.0263, 0.766], ["O", 0.6786, 0.7048, 0.8497], ["O", 0.2228, 0.5213, 0.8826], ["O", 0.8695, 0.8651, 0.6457], ["O", 0.1624, 0.3271, 0.6108], ["O", 0.7591, 0.5654, 0.8787], ["P", 0.5192, 0.5955, 0.8471], ["P", 0.8058, 0.6845, 0.8606], ["O", 0.9562, 0.812, 0.9253], ["P", 0.3602, 0.3913, 0.9444], ["O", 0.7489, 0.4852, 0.661], ["O", 0.9887, 0.6417, 0.6519], ["P", 0.3917, 0.3074, 0.7611], ["Ti", 0.8449, 0.6806, 0.6417], ["O", 0.5281, 0.0354, 0.962], ["O", 0.7819, 0.0337, 0.6382], ["O", 0.4698, 0.5697, 0.8783], ["O", 0.6044, 0.8341, 0.9663], ["Ti", 0.148, 0.3495, 0.6464], ["O", 0.9115, 0.448, 0.751], ["P", 0.5391, 0.0803, 0.8993], ["Ti", 0.3492, 0.3024, 0.6966], ["O", 0.704, 0.8355, 0.6065], ["P", 0.2659, 0.6737, 0.7794], ["P", 0.7333, 0.9776, 0.7085], ["O", 0.8336, 0.6616, 0.6071], ["P", 0.0159, 0.8676, 0.8966], ["Ti", 0.0552, 0.6955, 0.823], ["O", 0.1619, 0.7936, 0.9631], ["O", 0.7651, 0.2477, 0.6461], ["O", 0.0829, 0.4764, 0.6526], ["O", 0.6358, 0.2164, 0.914], ["O", 0.6268, 0.2372, 0.7335], ["O", 0.9712, 0.6242, 0.7884], ["O", 0.6458, 0.8608, 0.691], ["O", 0.6425, 0.3307, 0.9644], ["O", 0.8534, 0.2142, 0.6027], ["Ti", 0.9001, 0.4376, 0.6613], ["O", 0.3699, 0.1983, 0.607], ["O", 0.4824, 0.4586, 0.8335], ["O", 0.0263, 0.5294, 0.9629], ["O", 0.9758, 0.6982, 0.7385], ["O", 0.3316, 0.5835, 0.7778], ["O", 0.3918, 0.3831, 0.7364], ["O", 0.3688, 0.1539, 0.7514], ["O", 0.5475, 0.4587, 0.6917], ["O", 0.8871, 0.0039, 0.7784], ["O", 0.1609, 0.6566, 0.9217], ["Ti", 0.3311, 0.4662, 0.8091], ["O", 0.2905, 0.3755, 0.6657], ["O", 0.3455, 0.4907, 0.922], ["O", 0.1879, 0.8759, 0.8298], ["O", 0.961, 0.0225, 0.6065], ["O", 0.3212, 0.8134, 0.8694], ["O", 0.6418, 0.9559, 0.7874], ["O", 0.7968, 0.9082, 0.9303], ["O", 0.3913, 0.2956, 0.9264], ["O", 0.5359, 0.0764, 0.8684], ["O", 0.8056, 0.7343, 0.965], ["P", 0.4983, 0.3373, 0.6145], ["O", 0.562, 0.964, 0.9109], ["Ti", 0.5085, 0.1866, 0.9473], ["Ti", 0.1304, 0.6472, 0.6236], ["Ti", 0.6659, 0.9796, 0.945], ["O", 0.892, 0.8348, 0.8767], ["O", 0.5954, 0.056, 0.611], ["O", 0.9931, 0.5151, 0.6043], ["O", 0.5034, 0.3467, 0.6462], ["P", 0.3186, 0.4684, 0.8905], ["O", 0.1554, 0.8086, 0.6084], ["P", 0.6069, 0.4808, 0.664], ["O", 0.8762, 0.4011, 0.6958], ["O", 0.2721, 0.319, 0.8828], ["O", 0.8052, 0.1231, 0.9624]]}, "structure_after_r2scan": {"lattice_angstrom": [[9.567, 5.524, 0.0], [-9.567, 5.524, 0.0], [0.0, 0.0, 49.195]], "sites_fractional": [["Ga", 0.0009, 0.5006, 0.5682], ["Ga", 0.1671, 0.8317, 0.5718], ["Ga", 0.9973, 0.0027, 0.5701], ["Ga", 0.1683, 0.335, 0.5732], ["Ga", 0.3284, 0.6656, 0.5729], ["Ga", 0.3353, 0.1672, 0.5695], ["Ga", 0.4991, 0.4994, 0.568], ["Ga", 0.67, 0.8331, 0.5695], ["Ga", 0.514, 0.0077, 0.5734], ["Ga", 0.6671, 0.3369, 0.5678], ["Ga", 0.8351, 0.6662, 0.5703], ["Ga", 0.8391, 0.1731, 0.5665], ["N", 0.1682, 0.6693, 0.5563], ["N", 0.3403, 0.0002, 0.5598], ["N", 0.1673, 0.1671, 0.5584], ["N", 0.3326, 0.5019, 0.5582], ["N", 0.5011, 0.8348, 0.56], ["N", 0.4986, 0.3326, 0.5551], ["N", 0.6681, 0.6662, 0.5571], ["N", 0.8321, 0.0015, 0.556], ["N", 0.6684, 0.1703, 0.5565], ["N", 0.8334, 0.5014, 0.5562], ["N", 0.0013, 0.8369, 0.5582], ["N", 0.0078, 0.3372, 0.5562], ["Ga", 0.1676, 0.6675, 0.5176], ["Ga", 0.3346, 0.9994, 0.5188], ["Ga", 0.1667, 0.1675, 0.5182], ["Ga", 0.332, 0.5003, 0.5183], ["Ga", 0.4992, 0.8333, 0.5188], ["Ga", 0.4996, 0.3331, 0.5165], ["Ga", 0.6672, 0.6665, 0.5174], ["Ga", 0.8332, 0.9997, 0.5169], ["Ga", 0.6657, 0.1665, 0.5171], ["Ga", 0.8336, 0.5005, 0.517], ["Ga", 0.0007, 0.8339, 0.5181], ["Ga", 0.0025, 0.3348, 0.5171], ["N", 0.0, 0.5, 0.5045], ["N", 0.1667, 0.8333, 0.5045], ["N", 0.0, 0.0, 0.5045], ["N", 0.1667, 0.3333, 0.5045], ["N", 0.3333, 0.6667, 0.5045], ["N", 0.3333, 0.1667, 0.5045], ["N", 0.5, 0.5, 0.5045], ["N", 0.6667, 0.8333, 0.5045], ["N", 0.5, 0.0, 0.5045], ["N", 0.6667, 0.3333, 0.5045], ["N", 0.8333, 0.6667, 0.5045], ["N", 0.8333, 0.1667, 0.5045], ["Ga", 0.0, 0.5, 0.4647], ["Ga", 0.1667, 0.8333, 0.4647], ["Ga", 0.0, 0.0, 0.4647], ["Ga", 0.1667, 0.3333, 0.4647], ["Ga", 0.3333, 0.6667, 0.4647], ["Ga", 0.3333, 0.1667, 0.4647], ["Ga", 0.5, 0.5, 0.4647], ["Ga", 0.6667, 0.8333, 0.4647], ["Ga", 0.5, 0.0, 0.4647], ["Ga", 0.6667, 0.3333, 0.4647], ["Ga", 0.8333, 0.6667, 0.4647], ["Ga", 0.8333, 0.1667, 0.4647], ["N", 0.1667, 0.6667, 0.4517], ["N", 0.3333, 1.0, 0.4517], ["N", 0.1667, 0.1667, 0.4517], ["N", 0.3333, 0.5, 0.4517], ["N", 0.5, 0.8333, 0.4517], ["N", 0.5, 0.3333, 0.4517], ["N", 0.6667, 0.6667, 0.4517], ["N", 0.8333, 1.0, 0.4517], ["N", 0.6667, 0.1667, 0.4517], ["N", 0.8333, 0.5, 0.4517], ["N", 0.0, 0.8333, 0.4517], ["N", 1.0, 0.3333, 0.4517], ["Ga", 0.1667, 0.6667, 0.412], ["Ga", 0.3333, 1.0, 0.412], ["Ga", 0.1667, 0.1667, 0.412], ["Ga", 0.3333, 0.5, 0.412], ["Ga", 0.5, 0.8333, 0.412], ["Ga", 0.5, 0.3333, 0.412], ["Ga", 0.6667, 0.6667, 0.412], ["Ga", 0.8333, 1.0, 0.412], ["Ga", 0.6667, 0.1667, 0.412], ["Ga", 0.8333, 0.5, 0.412], ["Ga", 0.0, 0.8333, 0.412], ["Ga", 1.0, 0.3333, 0.412], ["N", 0.0, 0.5, 0.3989], ["N", 0.1667, 0.8333, 0.3989], ["N", 0.0, 0.0, 0.3989], ["N", 0.1667, 0.3333, 0.3989], ["N", 0.3333, 0.6667, 0.3989], ["N", 0.3333, 0.1667, 0.3989], ["N", 0.5, 0.5, 0.3989], ["N", 0.6667, 0.8333, 0.3989], ["N", 0.5, 0.0, 0.3989], ["N", 0.6667, 0.3333, 0.3989], ["N", 0.8333, 0.6667, 0.3989], ["N", 0.8333, 0.1667, 0.3989], ["Ga", 0.0, 0.5, 0.3592], ["Ga", 0.1667, 0.8333, 0.3592], ["Ga", 0.0, 0.0, 0.3592], ["Ga", 0.1667, 0.3333, 0.3592], ["Ga", 0.3333, 0.6667, 0.3592], ["Ga", 0.3333, 0.1667, 0.3592], ["Ga", 0.5, 0.5, 0.3592], ["Ga", 0.6667, 0.8333, 0.3592], ["Ga", 0.5, 0.0, 0.3592], ["Ga", 0.6667, 0.3333, 0.3592], ["Ga", 0.8333, 0.6667, 0.3592], ["Ga", 0.8333, 0.1667, 0.3592], ["N", 0.1667, 0.6667, 0.3461], ["N", 0.3333, 1.0, 0.3461], ["N", 0.1667, 0.1667, 0.3461], ["N", 0.3333, 0.5, 0.3461], ["N", 0.5, 0.8333, 0.3461], ["N", 0.5, 0.3333, 0.3461], ["N", 0.6667, 0.6667, 0.3461], ["N", 0.8333, 1.0, 0.3461], ["N", 0.6667, 0.1667, 0.3461], ["N", 0.8333, 0.5, 0.3461], ["N", 0.0, 0.8333, 0.3461], ["N", 1.0, 0.3333, 0.3461], ["H", 0.3333, 1.0, 0.3254], ["H", 0.1667, 0.1667, 0.3254], ["H", 0.3333, 0.5, 0.3254], ["H", 0.5, 0.8333, 0.3254], ["H", 0.6667, 0.6667, 0.3254], ["H", 0.6667, 0.1667, 0.3254], ["H", 0.8333, 0.5, 0.3254], ["H", 0.0, 0.8333, 0.3254], ["H", 1.0, 0.3333, 0.3254], ["Ga", 0.9997, 0.4998, 0.0001], ["Ga", 0.1672, 0.8294, 0.0005], ["Ga", 0.9995, 0.9981, 0.0006], ["Ga", 0.1727, 0.3323, 0.9981], ["Ga", 0.3308, 0.6678, 0.0008], ["Ga", 0.3333, 0.1617, 0.0015], ["Ga", 0.4983, 0.4973, 0.0005], ["Ga", 0.6591, 0.8302, 0.0014], ["Ga", 0.5008, 0.0016, 0.9995], ["Ga", 0.6647, 0.3334, 0.0009], ["Ga", 0.8309, 0.6727, 0.9997], ["Ga", 0.8296, 0.161, 0.9987], ["N", 0.1636, 0.6631, 0.0146], ["N", 0.332, 0.994, 0.0138], ["N", 0.1657, 0.1652, 0.0125], ["N", 0.3323, 0.5001, 0.0124], ["N", 0.494, 0.8336, 0.0141], ["N", 0.4975, 0.3329, 0.0141], ["N", 0.6618, 0.6639, 0.0133], ["N", 0.8317, 0.9957, 0.0131], ["N", 0.6688, 0.1681, 0.0135], ["N", 0.8333, 0.5043, 0.0117], ["N", 0.0014, 0.8324, 0.0129], ["N", 0.0016, 0.33, 0.0104], ["Ga", 0.1666, 0.6667, 0.0533], ["Ga", 0.3336, 0.9986, 0.0529], ["Ga", 0.1665, 0.1667, 0.0525], ["Ga", 0.333, 0.5001, 0.0524], ["Ga", 0.4986, 0.8338, 0.0531], ["Ga", 0.4998, 0.3335, 0.0531], ["Ga", 0.6659, 0.6662, 0.0529], ["Ga", 0.8331, 0.9997, 0.0526], ["Ga", 0.6669, 0.1664, 0.0526], ["Ga", 0.8335, 0.501, 0.0522], ["Ga", 0.0006, 0.8331, 0.0527], ["Ga", 0.0003, 0.3324, 0.0517], ["N", 0.0, 0.5, 0.0658], ["N", 0.1667, 0.8333, 0.0658], ["N", 0.0, 0.0, 0.0658], ["N", 0.1667, 0.3333, 0.0658], ["N", 0.3333, 0.6667, 0.0658], ["N", 0.3333, 0.1667, 0.0658], ["N", 0.5, 0.5, 0.0658], ["N", 0.6667, 0.8333, 0.0658], ["N", 0.5, 0.0, 0.0658], ["N", 0.6667, 0.3333, 0.0658], ["N", 0.8333, 0.6667, 0.0658], ["N", 0.8333, 0.1667, 0.0658], ["Ga", 0.0, 0.5, 0.1056], ["Ga", 0.1667, 0.8333, 0.1056], ["Ga", 0.0, 0.0, 0.1056], ["Ga", 0.1667, 0.3333, 0.1056], ["Ga", 0.3333, 0.6667, 0.1056], ["Ga", 0.3333, 0.1667, 0.1056], ["Ga", 0.5, 0.5, 0.1056], ["Ga", 0.6667, 0.8333, 0.1056], ["Ga", 0.5, 0.0, 0.1056], ["Ga", 0.6667, 0.3333, 0.1056], ["Ga", 0.8333, 0.6667, 0.1056], ["Ga", 0.8333, 0.1667, 0.1056], ["N", 0.1667, 0.6667, 0.1186], ["N", 0.3333, 1.0, 0.1186], ["N", 0.1667, 0.1667, 0.1186], ["N", 0.3333, 0.5, 0.1186], ["N", 0.5, 0.8333, 0.1186], ["N", 0.5, 0.3333, 0.1186], ["N", 0.6667, 0.6667, 0.1186], ["N", 0.8333, 1.0, 0.1186], ["N", 0.6667, 0.1667, 0.1186], ["N", 0.8333, 0.5, 0.1186], ["N", 0.0, 0.8333, 0.1186], ["N", 1.0, 0.3333, 0.1186], ["Ga", 0.1667, 0.6667, 0.1584], ["Ga", 0.3333, 1.0, 0.1584], ["Ga", 0.1667, 0.1667, 0.1584], ["Ga", 0.3333, 0.5, 0.1584], ["Ga", 0.5, 0.8333, 0.1584], ["Ga", 0.5, 0.3333, 0.1584], ["Ga", 0.6667, 0.6667, 0.1584], ["Ga", 0.8333, 1.0, 0.1584], ["Ga", 0.6667, 0.1667, 0.1584], ["Ga", 0.8333, 0.5, 0.1584], ["Ga", 0.0, 0.8333, 0.1584], ["Ga", 1.0, 0.3333, 0.1584], ["N", 0.0, 0.5, 0.1714], ["N", 0.1667, 0.8333, 0.1714], ["N", 0.0, 0.0, 0.1714], ["N", 0.1667, 0.3333, 0.1714], ["N", 0.3333, 0.6667, 0.1714], ["N", 0.3333, 0.1667, 0.1714], ["N", 0.5, 0.5, 0.1714], ["N", 0.6667, 0.8333, 0.1714], ["N", 0.5, 0.0, 0.1714], ["N", 0.6667, 0.3333, 0.1714], ["N", 0.8333, 0.6667, 0.1714], ["N", 0.8333, 0.1667, 0.1714], ["Ga", 0.0, 0.5, 0.2112], ["Ga", 0.1667, 0.8333, 0.2112], ["Ga", 0.0, 0.0, 0.2112], ["Ga", 0.1667, 0.3333, 0.2112], ["Ga", 0.3333, 0.6667, 0.2112], ["Ga", 0.3333, 0.1667, 0.2112], ["Ga", 0.5, 0.5, 0.2112], ["Ga", 0.6667, 0.8333, 0.2112], ["Ga", 0.5, 0.0, 0.2112], ["Ga", 0.6667, 0.3333, 0.2112], ["Ga", 0.8333, 0.6667, 0.2112], ["Ga", 0.8333, 0.1667, 0.2112], ["N", 0.1667, 0.6667, 0.2242], ["N", 0.3333, 1.0, 0.2242], ["N", 0.1667, 0.1667, 0.2242], ["N", 0.3333, 0.5, 0.2242], ["N", 0.5, 0.8333, 0.2242], ["N", 0.5, 0.3333, 0.2242], ["N", 0.6667, 0.6667, 0.2242], ["N", 0.8333, 1.0, 0.2242], ["N", 0.6667, 0.1667, 0.2242], ["N", 0.8333, 0.5, 0.2242], ["N", 0.0, 0.8333, 0.2242], ["N", 1.0, 0.3333, 0.2242], ["H", 0.3333, 1.0, 0.2449], ["H", 0.1667, 0.1667, 0.2449], ["H", 0.3333, 0.5, 0.2449], ["H", 0.5, 0.8333, 0.2449], ["H", 0.6667, 0.6667, 0.2449], ["H", 0.6667, 0.1667, 0.2449], ["H", 0.8333, 0.5, 0.2449], ["H", 0.0, 0.8333, 0.2449], ["H", 1.0, 0.3333, 0.2449], ["O", 0.2257, 0.3236, 0.9605], ["P", 0.1615, 0.6586, 0.9526], ["O", 0.648, 0.6134, 0.6503], ["O", 0.4712, 0.9571, 0.8187], ["O", 0.7094, 0.9174, 0.7403], ["O", 0.4537, 0.6544, 0.8312], ["O", 0.2883, 0.6507, 0.6091], ["O", 0.1009, 0.8011, 0.8874], ["O", 0.5558, 0.3396, 0.7692], ["O", 0.1094, 0.0277, 0.8998], ["O", 0.3225, 0.3046, 0.7856], ["O", 0.8996, 0.7037, 0.8348], ["Ti", 0.1721, 0.6656, 0.8827], ["P", 0.8828, 0.8602, 0.9466], ["O", 0.3919, 0.8374, 0.7724], ["O", 0.3196, 0.1016, 0.8618], ["O", 0.3546, 0.1382, 0.9661], ["O", 0.9991, 0.9813, 0.9627], ["P", 0.8298, 0.9303, 0.624], ["P", 0.5367, 0.2002, 0.7557], ["O", 0.3949, 0.0659, 0.9096], ["P", 0.9946, 0.5905, 0.7585], ["O", 0.1658, 0.636, 0.7572], ["Ti", 0.3562, 0.9576, 0.8489], ["O", 0.2919, 0.6565, 0.9635], ["O", 0.6367, 0.342, 0.6051], ["P", 0.5102, 0.9548, 0.7899], ["Ti", 0.8452, 0.278, 0.7266], ["P", 0.7393, 0.134, 0.6244], ["O", 0.0103, 0.1919, 0.6689], ["O", 0.0603, 0.5963, 0.8533], ["O", 0.8095, 0.158, 0.7598], ["P", 0.019, 0.1591, 0.6989], ["O", 0.2209, 0.6766, 0.8076], ["O", 0.3863, 0.1716, 0.6907], ["O", 0.8944, 0.0059, 0.7043], ["O", 0.0007, 0.2599, 0.718], ["O", 0.4855, 0.4864, 0.9622], ["O", 0.4919, 0.4622, 0.6049], ["Ti", 0.298, 0.1577, 0.8933], ["O", 0.5392, 0.0988, 0.7775], ["O", 0.7349, 0.1019, 0.7069], ["O", 0.1511, 0.1614, 0.7063], ["O", 0.1956, 0.3959, 0.8242], ["P", 0.7841, 0.0131, 0.7662], ["O", 0.6854, 0.7034, 0.85], ["O", 0.2301, 0.5231, 0.8821], ["O", 0.8691, 0.8603, 0.6462], ["O", 0.1633, 0.3226, 0.6101], ["O", 0.773, 0.5691, 0.8787], ["P", 0.5263, 0.5942, 0.8473], ["P", 0.8153, 0.6865, 0.8603], ["O", 0.9563, 0.8085, 0.9248], ["P", 0.3623, 0.3909, 0.9444], ["O", 0.7504, 0.4814, 0.6625], ["O", 0.9888, 0.6339, 0.6522], ["P", 0.3943, 0.2988, 0.7605], ["Ti", 0.8472, 0.6764, 0.6422], ["O", 0.5292, 0.0329, 0.9621], ["O", 0.7788, 0.026, 0.6385], ["O", 0.4766, 0.5681, 0.8785], ["O", 0.6065, 0.8326, 0.9663], ["Ti", 0.1463, 0.3396, 0.6458], ["O", 0.9223, 0.4331, 0.7515], ["P", 0.5421, 0.0792, 0.8993], ["Ti", 0.3476, 0.2921, 0.696], ["O", 0.7055, 0.8303, 0.6065], ["P", 0.2744, 0.6733, 0.7799], ["P", 0.7314, 0.9618, 0.7084], ["O", 0.8359, 0.6582, 0.6076], ["P", 0.0214, 0.8689, 0.8966], ["Ti", 0.0613, 0.6918, 0.8231], ["O", 0.1631, 0.792, 0.963], ["O", 0.7632, 0.2409, 0.6463], ["O", 0.0795, 0.4642, 0.6525], ["O", 0.6401, 0.2147, 0.914], ["O", 0.6322, 0.2285, 0.733], ["O", 0.9749, 0.6062, 0.7894], ["O", 0.6366, 0.8452, 0.6916], ["O", 0.6439, 0.3285, 0.9644], ["O", 0.8528, 0.2076, 0.603], ["Ti", 0.9009, 0.4302, 0.6614], ["O", 0.3725, 0.1969, 0.6071], ["O", 0.4904, 0.4573, 0.8338], ["O", 0.0274, 0.5279, 0.9629], ["O", 0.9731, 0.6802, 0.7399], ["O", 0.3462, 0.5884, 0.7782], ["O", 0.3831, 0.3674, 0.7357], ["O", 0.3735, 0.1449, 0.7518], ["O", 0.5449, 0.4552, 0.6918], ["O", 0.8871, 0.9889, 0.7794], ["O", 0.1626, 0.6545, 0.9216], ["Ti", 0.342, 0.4651, 0.8086], ["O", 0.2885, 0.3642, 0.665], ["O", 0.3477, 0.49, 0.9219], ["O", 0.1933, 0.8742, 0.8292], ["O", 0.9612, 0.0178, 0.6069], ["O", 0.328, 0.8116, 0.87], ["O", 0.6429, 0.9469, 0.787], ["O", 0.7975, 0.9051, 0.9301], ["O", 0.3932, 0.2952, 0.9265], ["O", 0.5378, 0.0757, 0.8685], ["O", 0.8066, 0.7304, 0.9646], ["P", 0.5011, 0.3358, 0.6146], ["O", 0.5635, 0.962, 0.9109], ["Ti", 0.5103, 0.1833, 0.9474], ["Ti", 0.1328, 0.6455, 0.6236], ["Ti", 0.6685, 0.9776, 0.9448], ["O", 0.9006, 0.8377, 0.876], ["O", 0.5945, 0.0503, 0.6112], ["O", 0.9949, 0.5108, 0.6047], ["O", 0.5073, 0.3437, 0.6463], ["P", 0.324, 0.4686, 0.8903], ["O", 0.1535, 0.8042, 0.6084], ["P", 0.6086, 0.477, 0.6645], ["O", 0.8789, 0.3896, 0.696], ["O", 0.2769, 0.3192, 0.8825], ["O", 0.8062, 0.122, 0.9622]]}, "definitions": "The barrier for holes is the channel's valence edge less the insulator's, and that for electrons is the insulator's conduction edge less the channel's. By our own rule, the glass's valence edge passes over one filled level for every 20 anions, which in oxides usually puts it 0.2 to 0.7 eV under the highest, and with nitrogen can put it further. Its conduction edge passes over up to as many empty levels that are spread over fewer than ten atoms.", "run_times": ["r²SCAN and HSE06 on the channel's crystal (4 atoms): 11 s on 16 vCPUs (Intel Xeon).", "melt, quench and vibrations of the glass with PET-MAD, 6 runs (109 atoms): 1,399 to 1,584 s each on 4 vCPUs (AMD EPYC, Intel Xeon).", "r²SCAN relaxation of the glass in the DFT code, 6 runs (109 atoms): 301 to 1,093 s each on 16 vCPUs (AMD EPYC, Intel Xeon).", "levels of the glass in the DFT code, once with HSE06 and twice with dielectric-dependent PBE0, 6 runs (109 atoms): 375 to 1,435 s each on 16 vCPUs (AMD EPYC, Intel Xeon).", "melt and quench of the insulator on the channel with PET-MAD, 10 runs (286 atoms): 1,087 to 2,784 s each on 16 vCPUs (AMD EPYC, Intel Xeon).", "r²SCAN relaxation of the stack in the DFT code, 10 runs (376 atoms): 444 to 765 s each on 16 vCPUs (AMD EPYC, Intel Xeon)."]}